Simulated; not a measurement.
{"formula": "Al(OH)3", "space_group": "P2_1/c", "property": "orbital make-up of the electronic states", "method": {"name": "r²SCAN+rVV10, with Löwdin's projections of the states", "program": "our DFT code", "known_error": "In our tests on 61 crystals, our DFT code and VASP agreed within 0.05 eV on a centre and 1 point on a share nine times in ten, but another choice of orbitals often changes a share by 10 to 60% of itself, and typically moves a centre by 0.1 eV, or by 0.3 for an early metal's d and 0.7 for a metal's p."}, "notes": ["Our DFT code projects the states on free atoms' orbitals, made orthogonal by Löwdin's method, and our own script averages over energy, so counts and shares are approximate.", "A shell's centre is the mean energy of the middle 80% of its filled states, over all its element's atoms, and its marks are the means around their 10% and 90% points. Its count includes its share of the bonds, so a formally empty shell has one too.", "What a shell has below the lowest energy that is counted, as in the 2s bands of N, O and F, is left out, so its count can be short.", "Energies are from the valence-band top, and states are counted down to −12 eV. A shell may have gaps between its marks, so its centre is a mean and needn't be a level. Weight in a distant band can pull a mark far out, and the centre too.", "The shares of the highest filled and the lowest empty state are means over any states that are degenerate with them. Those within 0.3 eV can differ, since a flatter band nearby can outweigh that state.", "The remaining notes are on the crystal's structure and ground state.", "The gap in r²SCAN+rVV10 is typically 20 to 30% too narrow, by our tests."], "caution": "Some of these results are doubtful; see the notes after them.", "values": {"filled_shells": {"Al 3p": {"electrons_per_atom": 0.7, "centre_eV": -3.71, "lower_mark_eV": -6.6, "upper_mark_eV": -1.5}, "O 2p": {"electrons_per_atom": 5.1, "centre_eV": -2.52, "lower_mark_eV": -6.2, "upper_mark_eV": -0.3}, "H 1s": {"electrons_per_atom": 0.3, "centre_eV": -5.43, "lower_mark_eV": -6.9, "upper_mark_eV": -3.3}}, "shares_within_0.3_eV_of_the_valence_band_top_percent": {"O 2p": 98, "the rest": 2}, "shares_within_0.3_eV_of_the_conduction_band_bottom_percent": {"H 1s": 41, "O 2p": 4, "Al 3p": 3, "the rest": 53}, "shares_of_the_highest_filled_state_percent": {"O 2p": 98, "the rest": 1}, "shares_of_the_lowest_empty_state_percent": {"H 1s": 42, "O 2p": 2, "the rest": 55}}, "structure": {"cell": {"a": 4.814, "b": 8.611, "c": 5.038, "beta": 107.03}, "sites": [["Al", "4e", 0.027, 0.1659, 0.0431], ["O", "4e", 0.1781, 0.669, 0.188], ["O", "4e", 0.2297, 0.5177, 0.6941], ["O", "4e", 0.2593, 0.1971, 0.8094], ["H", "4e", 0.2245, 0.5399, 0.8821], ["H", "4e", 0.3853, 0.1162, 0.7764], ["H", "4e", 0.3868, 0.6805, 0.2539]], "relaxed_in": "r²SCAN+rVV10", "starting_structure": "a calculated one from the Materials Project"}, "ground_state": {"method": "r²SCAN+rVV10", "program": "our DFT code", "energy_above_hull_meV_per_atom": 15, "magnetic_order": "none"}, "notes_on_the_results": {"notes": ["The rest of the states lies in shells that aren't named, such as most elements' outer s, or in no orbital, as between the atoms. At the conduction-band bottom it is so large that the named shells are a poor description.", "The remaining notes are on the crystal's structure and ground state.", "The crystal lies 15 meV per atom above another structure of this formula, one from the Materials Project in space group P2_12_12_1."]}, "run_times": {"this_property": ["Our DFT code, r²SCAN+rVV10 single point with density of states (28 atoms, 90 k-points, 1,008-point k-mesh for the density of states): 22 s on 16 vCPUs (AMD EPYC)."]}}